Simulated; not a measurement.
{"formula": "Ag2Ga3Al", "space_group": "C2/m", "property": "plasma frequency and Fermi velocity", "method": {"name": "r²SCAN", "program": "The DFT code and BoltzTraP2 26.3.1", "known_error": "In our tests on 28 metals, its plasma frequencies missed the measured ones by 13% in the median and were mostly too high, most of all in the magnets Fe and FeSn, at 1.7 and 2.6 times the measured."}, "notes": ["BoltzTraP2 interpolated the bands from 5615 irreducible k-points. The sums over the Fermi surface are at 300 K, without spin–orbit coupling. The plasma frequency is Drude's, unscreened. All electrons are taken to have one mean free path λ, which isn't calculated. Correlations that make electrons heavier are left out."], "structure": {"cell": {"a": 19.853, "b": 3.373, "c": 6.651, "beta": 104.65}, "sites": [["Ag", "4i", 0.0743, 0, -0.001], ["Ag", "4i", 0.3081, 0, 1.0036], ["Ga", "4i", 0.0313, 0, 0.3441], ["Ga", "4i", 0.2523, 0, 0.3328], ["Ga", "4i", 0.4145, 0, 0.3348], ["Al", "4i", 0.3596, 0, 0.6652]], "relaxed_in": "r²SCAN", "starting_structure": "a calculated one from the Alexandria database"}, "values": {"plasma_frequency_eV": 5.46, "rms_fermi_velocity_1e5_m_per_s": 9.04, "resistivity_times_mean_free_path_1e-16_ohm_m2": 15.9, "lowest_plasma_frequency_eV": 4.44, "highest_plasma_frequency_eV": 7.0, "resistivity_times_mean_free_path_along_best_axis_1e-16_ohm_m2": 10.6, "resistivity_times_mean_free_path_along_worst_axis_1e-16_ohm_m2": 22.0}, "ground_state": {"method": "r²SCAN", "program": "dft", "energy_above_hull_meV_per_atom": 100, "magnetic_order": "none"}, "notes_on_the_results": {"notes": ["The plasma frequency is 7.00 eV along b, 4.54 at 10° from a and 4.44 at 10° from the normal to the ab plane, with a root mean square of 5.46. On their own k-mesh, these sums have 0.25 states per eV and atom at the Fermi level.", "The resistivity times λ is 10.6 × 10⁻¹⁶ Ω m² along b, 20.5 at 28° from c and 22.0 at 23° from [101], with a harmonic mean of 15.9."]}, "run_times": {"this_property": ["r²SCAN single point with band energies, 14 runs (12 atoms, 225 k-points): from 13 s (bands at 112 k-points) to 43 s (bands at 1,123 k-points) on 16 vCPUs, summing to 7.1 min.", "BoltzTraP2, band interpolation and Boltzmann transport, 4 runs (12 atoms, 8 bands): from 9 s (112 irreducible k-points) to 27 s (1,938 irreducible k-points) on 4 vCPUs (AMD EPYC), summing to 62 s.", "BoltzTraP2, band interpolation and Boltzmann transport (12 atoms, 8 bands, 5,615 irreducible k-points): 92 s on 32 vCPUs (AMD EPYC).", "Together these used 2.8 vCPU-hours."]}}